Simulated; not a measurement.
{"formula": "HgCd2S3", "space_group": "Cmc2_1", "property": "point defect", "of": {"defect": "S on Cd's site"}, "method": {"name": "HSE06 supercell at one k-point, with the atoms held where r²SCAN+rVV10 left them after a search in PBEsol, and corrected for its size", "program": "VASP 6.6.1, with our DFT code for the band gap and the permittivities, and pydefect 0.10.1 for the correction"}, "notes": ["Charges from +4 to 0 were calculated, in a supercell of 48 atoms whose images lie 9.9 Å apart. There, at one mean-value k-point, away from Γ, VASP relaxed 19 defect structures with PBEsol, and then, with r²SCAN+rVV10, the best at each charge that the defect held. A relaxation stops, often at its first step in the second functional, once it is predicted to gain under 4 meV more in the first or 8 meV in the second, and that gain is counted. One that runs out of steps may have up to 50 meV left. The size correction (after Kumagai and Oba) uses a static permittivity of 11.0 to 12.2 by axis.", "Only the nearest neighbours are listed, so longer bonds may be left out.", "The remaining notes are on the crystal's structure and ground state.", "Without spin–orbit coupling, a narrow gap in r²SCAN+rVV10 of a compound of Sb, Te, Hg or Tl can be too wide as well as too narrow."], "caution": "Some of these results are doubtful; see the notes after them.", "structure": {"cell": {"a": 12.447, "b": 7.189, "c": 6.767}, "sites": [["Hg", "4a", 0, 0.1678, 0], ["Cd", "8b", 0.1669, 0.3331, 0.4997], ["S", "4a", 0, 0.1683, 0.6216], ["S", "8b", 0.1679, 0.3351, 0.125]], "relaxed_in": "r²SCAN+rVV10", "starting_structure": "a calculated one from the Alexandria database"}, "values": {"host_band_gap_eV": 1.61, "stable_charges": [2, 1, 0], "further_charges_may_be_stable": true, "transition_levels": [{"charges": "+2/+1", "above_valence_band_eV": 0.53, "below_conduction_band_eV": 1.08}, {"charges": "+1/0", "above_valence_band_eV": 0.75, "below_conduction_band_eV": 0.86}]}, "ground_state": {"method": "r²SCAN+rVV10", "program": "our DFT code", "energy_above_hull_meV_per_atom": 17, "magnetic_order": "none"}, "notes_on_the_results": {"notes": ["VASP then ran HSE06 on four of the defect's structures and on the perfect cell, with the atoms held. Those are the states that were stable in r²SCAN or might become so, and the hybrid hasn't tested any other charge. The valence-band top is the perfect cell's highest level, moved by r²SCAN's step from its k-point to the true top, and the gap of 1.6 eV is HSE06's by our DFT code. These values leave out spin–orbit coupling, which narrows the ground state's gap by 0.02 eV.", "As the Fermi level rises through the gap, the defect's charge goes from +2 to +1, then 0. (+2/+1) lies 0.53 eV above the valence-band top and 1.08 eV below the conduction-band bottom. (+1/0) lies 0.75 eV above the valence-band top and 0.86 eV below the conduction-band bottom. No negative state was found to be stable in the gap.", "Counting from the valence-band top, the study from r²SCAN+rVV10's energies, in the same gap, has (+2/+1) at 0.34 eV; (+1/0) at 0.69 eV.", "At a charge of +2, it has 3 S at 2.08 to 2.12 Å, where Cd had 4 S at 2.53 Å (of which 1 S is now 3.00 Å away), and lies 0.3 Å off the site. At a charge of +1, with one unpaired electron and 60% of the atoms' spin on two S, it has 2 S at 2.02 to 2.10 Å, where Cd had 4 S at 2.53 Å (of which 2 S are now 2.94 Å away), and lies 0.6 Å off the site. At a charge of 0, it has 2 S at 2.10 to 2.13 Å, where Cd had 4 S at 2.53 Å (of which 2 S are now 2.91 to 3.26 Å away), and lies 1.0 Å off the site.", "No run was made at a negative charge, since the search stops where PBEsol shows no level of the defect's own for more electrons, so such a state isn't ruled out.", "The charge +1 is stable by only 0.11 eV, which is within this method's error, so it may not be stable at all."], "on_the_method": {"known_error": "This sort of defect wasn't checked systematically, but donors' levels deeper than 0.1 eV were 0.3 eV from measured ones on average, and anion vacancies' 0.5 eV."}}, "run_times": {"this_property": ["Our DFT code, r²SCAN single point, 2 runs (12 atoms): 9 s (36 k-points) and 24 s (128 k-points) on 4 vCPUs (AMD EPYC).", "Our DFT code, r²SCAN single point with band energies, 2 runs (12 atoms, 36 k-points): 11 s (bands at 4 k-points) and 29 s (bands at 55 k-points) on 4 vCPUs (AMD EPYC).", "Our DFT code, HSE06 single point (12 atoms, 64 k-points): 2.5 min on 16 vCPUs (Intel Xeon).", "Our DFT code, r²SCAN single point with band energies (12 atoms, 64 k-points, bands at 4 k-points): 25 s on 4 vCPUs (Intel Xeon).", "Our DFT code, r²SCAN DFPT Γ-point phonons, permittivity and Born charges with their ground state (12 atoms, 96 k-points, 336-point k-mesh for the density and further k-points of its own for the field's response): 4.8 min on 16 vCPUs (Intel Xeon).", "pydefect, finite-size charge corrections, 21 runs: 2 s each on 4 vCPUs, summing to 42 s.", "Its runs, timed or not, include those on the perfect crystal, and the semilocal search for the defect's structures."]}}